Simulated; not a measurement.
{"formula": "TaVO5", "space_group": "P4/n", "property": "refractive index and optical absorption", "method": {"name": "r²SCAN by independent particles, moved to HSE06's gap, without excitons, local fields, phonons or spin–orbit coupling", "program": "dft", "known_error": "In our tests on 54 crystals with direct gaps over 1.2 eV, it missed the refractive index measured below the gap by 3% on average, while Abbe numbers were about a quarter too high, and absorption near the edge was often only half the measured."}, "notes": ["The onsets share the error of HSE06's gap. In our tests on 25 oxides of early transition metals to which it gave 2 to 4 eV, HSE06 missed the measured gap, mostly an edge of absorption, by 0.4 eV on average, and was usually too wide.", "The remaining notes are on the crystal's structure and ground state.", "In our tests on thirteen oxides of pentavalent V, the gap in r²SCAN was from 13% narrower than the measured one to 30% wider, and more often wider."], "values": {"refractive_index_at_long_wavelengths": 2.21, "electronic_permittivity": 4.87, "refractive_index_at_589_nm": 2.3, "refractive_index_at_589_nm_by_polarisation": {"across c": 2.32, "along c": 2.24}, "birefringence_at_long_wavelengths": 0.062, "birefringence_at_589_nm": 0.08, "abbe_number": 18, "onset_of_direct_absorption_at_1_per_μm_eV": 4.15, "onset_above_band_gap_eV": 0.83, "onset_of_direct_absorption_at_10_per_μm_eV": 4.49, "direct_absorption_at_589_nm_per_μm": 0, "efficiency_of_an_ideal_solar_cell_0.5_μm_thick_by_direct_absorption_percent": 0.6}, "structure": {"origin_choice": 2, "cell": {"a": 6.749, "c": 3.989}, "sites": [["Ta", "2c", 0.25, 0.25, 0.2886], ["V", "2a", 0.25, 0.75, 0], ["O", "2c", 0.25, 0.25, 0.7442], ["O", "8g", 0.0417, 0.719, 0.7636]], "relaxed_in": "r²SCAN", "starting_structure": "a calculated one from the Open Quantum Materials Database"}, "ground_state": {"method": "r²SCAN", "program": "dft", "energy_above_hull_meV_per_atom": 26, "magnetic_order": "none"}, "notes_on_the_results": {"notes": ["Every transition is moved up by 1.02 eV, which makes the least direct gap 3.44 eV, as in HSE06. The band gap in HSE06 is 3.32 eV, and without phonons nothing is absorbed between the two.", "The transition across r²SCAN's least direct gap, at Z, is weak: its Kane energy 2|p|²/m is 0.15 eV, as a mean over polarisations (0.22 across c and 0.00 along c). That is summed over the 4 transitions within about 0.03 eV of the lowest. The first transition at that point whose mean Kane energy is 1 eV or more lies 1.06 eV higher.", "Direct absorption that is under 1 per μm, but can still matter in a thick piece, begins at the least direct gap of 3.44 eV.", "Some polarisation reaches 1 per μm at 3.67 eV, and at 4.41 eV all of them do, a spread of 0.74 eV. By axis, it is first reached at 3.67 eV across c and 4.41 eV along c.", "Up to 10 eV, the mean ε₂, smoothed, has peaks of 8.9 at 5.1 eV, 8.2 at 6.3 eV and 5.5 at 7.3 eV.", "The remaining notes are on the crystal's structure and ground state.", "The crystal lies 26 meV per atom above another structure of this formula, a measured one (COD 1001386) in space group Pnma."]}, "run_times": {"this_property": ["HSE06 single point with band energies (14 atoms, 54 k-points, bands at 3 k-points): 17 s on 16 vCPUs (AMD EPYC).", "r²SCAN single point with independent-particle optics, 2 runs (14 atoms, 90 k-points): 11 s (1 k-point for the optics, 41 empty bands) and 3.0 min (61 empty bands) on 4 vCPUs (AMD EPYC).", "Together these used 17 vCPU-minutes."]}}